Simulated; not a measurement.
{"formula": "Hf2TiRh", "space_group": "P4/mmm", "property": "plasma frequency and Fermi velocity", "method": {"name": "r²SCAN", "program": "The DFT code and BoltzTraP2 26.3.1", "known_error": "In our tests on 28 metals, its plasma frequencies missed the measured ones by 13% in the median and were mostly too high, most of all in the magnets Fe and FeSn, at 1.7 and 2.6 times the measured."}, "notes": ["BoltzTraP2 interpolated the bands from 338 irreducible k-points. The sums over the Fermi surface are at 300 K, without spin–orbit coupling. The plasma frequency is Drude's, unscreened. All electrons are taken to have one mean free path λ, which isn't calculated. Correlations that make electrons heavier are left out.", "These are the figures of the magnetic order that is given, and can change much with that order.", "The remaining notes are on the crystal's structure and ground state.", "r²SCAN can give a metal moments that are too large, or that the real one lacks, and can choose the wrong order."], "values": {"plasma_frequency_eV": 2.91, "rms_fermi_velocity_1e5_m_per_s": 3.84, "resistivity_times_mean_free_path_1e-16_ohm_m2": 23.3, "lowest_plasma_frequency_eV": 2.22, "highest_plasma_frequency_eV": 3.19, "resistivity_times_mean_free_path_along_best_axis_1e-16_ohm_m2": 19.6, "resistivity_times_mean_free_path_along_worst_axis_1e-16_ohm_m2": 37.5}, "structure": {"cell": {"a": 3.312, "c": 6.723}, "sites": [["Hf", "2g", 0, 0, 0.262], ["Ti", "1c", 0.5, 0.5, 0], ["Rh", "1d", 0.5, 0.5, 0.5]], "relaxed_in": "r²SCAN", "starting_structure": "a calculated one from the Alexandria database"}, "ground_state": {"method": "r²SCAN", "program": "dft", "energy_above_hull_meV_per_atom": 17, "magnetic_order": "antiferromagnetic"}, "notes_on_the_results": {"notes": ["The plasma frequency is 3.19 eV in the ab plane and 2.22 along c, with a root mean square of 2.91. On their own k-mesh, these sums have 0.40 states per eV and atom at the Fermi level.", "The resistivity times λ is 19.6 × 10⁻¹⁶ Ω m² in the ab plane and 37.5 along c, with a harmonic mean of 23.3."]}, "run_times": {"this_property": ["r²SCAN single point with band energies, 5 runs (8 atoms, 1,600 k-points, spin-polarised): from 28 s (bands at 153 k-points) to 48 s (bands at 320 k-points) on 16 vCPUs (AMD EPYC), summing to 3.4 min.", "BoltzTraP2, band interpolation and Boltzmann transport, 3 runs (8 atoms, 16 bands): from 5 s (153 irreducible k-points) to 6 s (60 irreducible k-points) on 4 vCPUs (AMD EPYC), summing to 16 s.", "Together these used 55 vCPU-minutes."]}}